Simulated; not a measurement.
{"formula": "WMoS4", "space_group": "Cmm2", "property": "a calculation that gave no result", "of": {"calculation": "the study of a defect in HSE06", "settings": {"put": "Re", "on": "W"}}, "method": {"name": "the study of a defect in HSE06, for the crystal as relaxed in r²SCAN+rVV10", "program": "VASP 6.6.1"}, "caution": "The crystal's structure or ground state is in some doubt; see the notes after the results.", "structure": {"cell": {"a": 3.179, "b": 12.644, "c": 5.488}, "sites": [["W", "2a", 0, 0, 0], ["Mo", "2b", 0, 0.5, 0.4978], ["S", "4e", 0, 0.1233, 0.3318], ["S", "4e", 0, 0.3769, 0.833]], "relaxed_in": "r²SCAN+rVV10", "starting_structure": "a calculated one from the Open Quantum Materials Database"}, "ground_state": {"method": "r²SCAN+rVV10", "program": "our DFT code", "energy_above_hull_meV_per_atom": 3, "magnetic_order": "none"}, "notes_on_the_results": {"notes": ["Not enough of the hybrid's runs finished soundly to give an energy.", "The remaining notes are on the crystal's structure and ground state.", "At its size, the gap in r²SCAN+rVV10 is typically 20 to 40% too narrow, by our tests, and can be under half the real one."]}, "run_times": {"this_calculation": ["Our DFT code, r²SCAN single point, 2 runs (6 atoms): 5 s (120 k-points) and 9 s (360 k-points) on 4 vCPUs (AMD EPYC).", "Our DFT code, r²SCAN single point with band energies, 4 runs (6 atoms): from 6 s (120 k-points, bands at 35 k-points) to 8 s (162 k-points, bands at 4 k-points) on 4 vCPUs (AMD EPYC), summing to 30 s.", "Our DFT code, HSE06 single point with band energies (6 atoms, 162 k-points, bands at 3 k-points): 60 s on 16 vCPUs (AMD EPYC).", "Our DFT code, r²SCAN DFPT Γ-point phonons, permittivity and Born charges with their ground state (6 atoms, 160 k-points, further k-points of its own for the field's response): 25 s on 16 vCPUs (AMD EPYC).", "pydefect, finite-size charge corrections, 16 runs: 2 to 3 s each on 4 vCPUs, summing to 42 s."]}}